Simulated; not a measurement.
{"material": "amorphous In₁₃Se₈₇", "family": "selector and phase-change alloys", "design": {"base": "Se", "second": "In", "second_percent": 13, "third": null, "third_percent": 0, "fourth": null, "fourth_percent": 0}, "nominal_atomic_percent": {"In": 13.0, "Se": 87.0}, "method": "One cell of this glass. A learned potential (a NEP) made a melt of about 100 atoms at 1400 K. The DFT code then cooled it on r²SCAN+rVV10's own forces, from 1200 to 300 K at 14 K/ps under 0.3 GPa, at Γ, with large-core PAW datasets, a cutoff of 300 eV, a smearing of 0.15 eV, steps of 10 fs and a loose convergence of the electrons. It then relaxed the atoms and the volume at 0 K, with its usual datasets. One cell's values scatter about the glass's. The load was chosen to bring six trial glasses near their measured densities when a learned potential cooled them. So fast a quench leaves more disorder than a real glass has, and the composition may really crystallise or unmix. The DFT code calculated the cells in r²SCAN+rVV10 at Γ, without spin. A cell counts as relaxed if no force is over 0.15 eV/Å. A learned potential proposes how the ions follow a strain or a field, and directions in which it slides are pinned. That can leave one cell's modulus a fifth too high. The moduli are Voigt's averages, an upper bound. Neighbours are counted within 0.4 Å of the sum of their covalent radii but not across four-membered rings, and their means are over the atoms. The mean bond length averages each kind of bond's median. The formation energy is from the elements' crystals, in the same build and at the same cutoff but on their own k-meshes, with no correction. The electrons' responses are plain r²SCAN's. ε∞ and the Born charges are by perturbation theory, on a shifted 2×2×2 mesh. The spectrum is the DFT code's, of independent electrons on a 2×2×2 mesh, with the empty bands raised by HSE06's shift. Tauc's line is fitted where α is 100,000 to 400,000 per cm. The index is at 1550 nm, from that spectrum alone. The index leaves out the defects' absorption, below the Tauc gap or under 0.25 eV in r²SCAN. From that cut up to the foot of the range of Tauc's fit, or to 0.2 eV above the cut if that is higher, ε₂ is capped by a curve of Tauc's form, (1 − cut/E)², which is scaled to meet the spectrum there, so that ε₂ falls to zero with no step. That shape is a choice. The cut, and the share of ε₂ that the cap keeps, are the whole glass's. A nearly gapless cell's index can be a fifth from the others'.", "check_against_measurements": "None of these values has been checked against measurements.", "atoms_in_the_cell": {"In": 14, "Se": 90}, "density_g_per_cm3": 4.607, "youngs_modulus_gpa": null, "mean_coordination": 2.442, "mean_bond_length_angstrom": 2.488, "formation_energy_ev_per_atom": -0.125, "static_dielectric_constant": 12.273, "refractive_index": 2.692, "tauc_gap_ev": null, "bulk_modulus_gpa": null, "shear_modulus_gpa": null, "electronic_dielectric_constant": 7.553, "hse06_gap_between_levels_at_gamma_ev": 1.845, "failures": [], "structure_relaxed_by_dft": {"cubic_cell_side_angstrom": 14.646, "positions_angstrom": {"In": [[2.311, 14.028, 0.181], [7.338, 8.226, 9.607], [8.283, 11.942, 8.049], [6.153, 5.522, 13.6], [3.118, 6.865, 10.787], [5.379, 14.415, 8.993], [9.49, 12.44, 2.788], [1.825, 12.557, 9.278], [5.436, 3.909, 9.877], [0.81, 0.603, 6.837], [8.443, 0.551, 6.438], [11.502, 13.354, 5.881], [9.385, 2.453, 10.099], [4.744, 10.45, 9.037]], "Se": [[0.5, 8.631, 8.754], [4.031, 7.392, 7.108], [7.864, 11.584, 10.624], [6.743, 1.688, 10.227], [3.743, 10.472, 0.163], [2.734, 6.922, 0.243], [14.09, 2.156, 9.878], [3.487, 3.776, 8.168], [12.649, 6.444, 0.688], [7.921, 11.159, 0.065], [3.947, 1.491, 5.575], [10.955, 9.655, 14.638], [1.301, 6.679, 2.074], [9.96, 0.999, 12.184], [3.022, 9.409, 3.949], [6.707, 2.657, 3.954], [13.386, 13.012, 2.254], [5.258, 2.407, 0.358], [10.039, 14.003, 0.503], [6.006, 12.42, 0.714], [10.968, 4.932, 7.68], [2.628, 11.933, 1.636], [2.889, 0.306, 9.09], [13.742, 12.113, 6.689], [13.058, 5.113, 11.647], [8.928, 4.867, 11.053], [7.822, 4.587, 2.996], [8.964, 12.769, 13.343], [1.214, 8.61, 11.01], [6.792, 7.994, 13.49], [1.147, 2.627, 11.355], [2.626, 7.113, 3.982], [1.337, 11.695, 11.672], [5.545, 12.387, 10.715], [4.145, 4.764, 11.996], [9.191, 5.441, 6.067], [1.138, 13.983, 12.272], [14.366, 9.11, 5.621], [3.984, 1.216, 1.916], [5.686, 5.937, 6.65], [8.18, 0.819, 0.936], [11.798, 10.769, 8.556], [10.47, 10.258, 10.491], [13.486, 0.366, 4.889], [2.418, 5.807, 8.397], [12.632, 2.567, 4.709], [8.042, 7.61, 0.818], [6.914, 13.961, 2.238], [1.677, 1.524, 1.443], [0.6, 4.863, 12.286], [9.743, 8.015, 10.515], [14.124, 13.604, 8.496], [6.326, 8.289, 2.33], [10.777, 5.069, 14.531], [12.142, 11.504, 13.829], [0.109, 2.915, 7.729], [7.829, 11.13, 4.328], [9.959, 4.498, 3.973], [13.487, 7.131, 4.672], [5.18, 4.636, 1.224], [3.259, 3.434, 4.325], [10.138, 14.143, 8.141], [12.209, 0.379, 12.309], [14.271, 3.7, 3.528], [6.453, 13.456, 6.811], [5.097, 8.624, 10.945], [2.114, 8.999, 13.969], [7.182, 2.814, 6.236], [1.264, 4.274, 5.181], [3.414, 0.02, 12.615], [10.264, 10.816, 6.695], [14.089, 11.594, 0.499], [12.964, 7.732, 8.914], [9.816, 0.04, 4.283], [10.136, 7.767, 6.128], [7.062, 5.645, 8.688], [11.307, 7.842, 4.134], [10.49, 3.285, 1.318], [13.264, 2.014, 13.673], [0.79, 10.221, 3.875], [7.763, 8.781, 4.078], [12.5, 1.889, 1.211], [10.766, 2.589, 7.936], [2.528, 14.356, 5.11], [11.941, 11.576, 3.449], [2.726, 10.866, 7.594], [8.15, 3.929, 13.102], [6.747, 9.685, 7.529], [12.192, 7.887, 13.587], [13.362, 5.439, 9.308]]}}, "notes_on_the_results": {"why_null": "Values of tauc_gap_ev that aren't known to be sound are left out. Values of youngs_modulus_gpa, bulk_modulus_gpa and shear_modulus_gpa that aren't known to be sound are left out."}, "run_times": ["melt and quench on a learned NEP in LAMMPS, and an anneal on PET-MAD-S 1.6, of which only 4 hot melts are used here, 6 runs (97 to 104 atoms): 755 to 1,123 s each on 4 vCPUs (AMD EPYC).", "r²SCAN+rVV10 dynamics in the DFT code, for one of a quench's four stages, 16 runs (97 to 104 atoms): 151 to 225 s each on one H100.", "r²SCAN+rVV10 relaxation, 4 runs (97 to 104 atoms): 164 to 282 s each on 8 vCPUs (AMD EPYC, Intel Xeon).", "r²SCAN optical spectrum and HSE06 levels in the DFT code, 4 runs (97 to 104 atoms): 129 to 175 s each on 16 vCPUs (AMD EPYC, Intel Xeon).", "r²SCAN+rVV10 elastic constants in the DFT code, with the ions' moves proposed by the learned potential PET-MAD-S 1.6, 3 runs (97 to 104 atoms): 203 to 677 s each on 16 vCPUs (AMD EPYC, Intel Xeon).", "r²SCAN response to a field in the DFT code, 3 runs (97 to 104 atoms): 20 to 21 s each on one H100.", "r²SCAN+rVV10 force constants in the DFT code, along moves proposed by the learned potential PET-MAD-S 1.6, 3 runs (97 to 104 atoms): 170 to 185 s each on 16 vCPUs (AMD EPYC, Intel Xeon).", "elastic constants in the DFT code, with no result: 189 s on 16 vCPUs (AMD EPYC)."]}